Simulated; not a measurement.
{"layers_of": "CHC", "formula": "C2H", "series": "Only the coverage changes.", "face": "CoSi(100)", "about": "Part of a network of reactions for the thermal atomic layer deposition of CoSi on itself. The slab was cut from the crystal at rev-vdW-DF2's lattice (a = 4.419 Å), and is 7.5 Å thick, with its lowest 50% of atoms held and Co and Si outermost. In rev-vdW-DF2 it had the lowest surface energy, by only 1 to 3%, of 29 endings of 6 low-index faces that aren't polar, each in its smallest cell, at chemical potentials midway between those of the film's equilibria with its two neighbouring solids. In rev-vdW-DF2's tests of this slab with Cl, CO and an adatom, a finer k-mesh than the energies' moved an energy of adsorption by up to 0.008 eV (0.5%), a wider cell (where the site was the same) by 0.005 eV (0.3%), and more held layers by 0.01 eV (0.7%), where the percentages are of those energies' mean size. The clean slab has no moment in rev-vdW-DF2, but r²SCAN+rVV10 has a magnetic state that is 20 meV an atom lower, which isn't used.", "method": "Plane-wave PAW DFT in our DFT code. rev-vdW-DF2 made the structures and vibrations, from starts that learned potentials proposed, and r²SCAN+rVV10, optB88-vdW and RPBE are single points on those structures. optB88-vdW is close kin to rev-vdW-DF2, so their agreement shows little. RPBE has no dispersion, so it binds large fragments too weakly, to the slab and to each other. A star marks what is adsorbed. Energies are electronic, with no zero-point energy unless they say so. PET-MAD ran with D3 dispersion. The slab is Co48Si48, with its lowest 48 atoms held, in a cell of 1.17 nm² by 25 Å, with a dipole correction. Its k-mesh is 2×2 shifted for structures and 3×3 for energies, which are extrapolated from a Gaussian smearing of 0.2 eV. Each energy had a search for lower electronic states. rev-vdW-DF2's also tested for a magnet, and the other methods have spin only where it found one. Each layer is the lowest that was found with every copy whole and touching the slab, and with no atom of the slab over about 1.8 Å from its site. It has to repeat with the cell, so an order that doesn't fit is missed. Copies may not come within bonding distance, of about 1.25 single bonds, except by metal, Si or B atoms, or as bare P. Nothing here tests a layer against breaking up, or against a compound of the film.", "known_errors": ["Against 9 binding energies of H, O and small molecules on Ru, Rh and Ir, derived from measurements, the mean absolute error was 0.33 eV (29% of the mean size) in rev-vdW-DF2, 0.49 (43%) in r²SCAN+rVV10, 0.33 (29%) in optB88-vdW and 0.29 (25%) in RPBE. In rev-vdW-DF2, all of them were too strong. RPBE's error is mostly that of NH₃ and two alkanes, which it binds too weakly or not at all. In rev-vdW-DF2, 7 differences between them of over 0.2 eV (0.61 on average) were 25% off, and 100% had the right sign. So rev-vdW-DF2 missed our pass mark (0.2 eV and 25%, with differences under 50% off and 85% right in sign). Trends between faces are barely tested. No measured case had a halogen, a precursor or a large ligand, or was on Mo or a compound.", "Against the 7 densest layers seen in vacuum on Ru and Rh, the mean absolute error was 0.10 of a layer (17% of the mean size) in rev-vdW-DF2, 0.14 (23%) in r²SCAN+rVV10, 0.10 (17%) in optB88-vdW and 0.08 (14%) in RPBE. Ours end where one more molecule binds by under 30 kT, partly at assumed temperatures, and Cl's and Br's were 56% and 31% too dense in rev-vdW-DF2, though slow sticking may limit the measured ones. Against 2 measured falls of binding with coverage on Ru, the mean absolute error was 0.18 eV (41% of the mean size) in rev-vdW-DF2, 0.15 (34%) in r²SCAN+rVV10, 0.18 (40%) in optB88-vdW and 0.07 (16%) in RPBE. So rev-vdW-DF2 met our pass mark (20% in the layers, and 0.2 eV and 50% in the falls). No measured case was of a large ligand, or on Mo or a compound.", "For 42 random fragments and faces, a search twice as long from another seed differed by 0.010 eV a copy on average over 216 counts (4% of their mean change with coverage), and 0.24 at worst, where no atom of the slab had moved by over 0.8 Å. Where one had, it was 0.037 eV a copy on average over 69 counts (11% of their mean change with coverage), and 0.23 at worst.", "In 54 random cases with no spin in the narrower cells, VASP's r²SCAN+rVV10 gave the changes in a copy's mean energy with coverage within 0.011 eV of this program's on average (2.4% of their mean size), and 0.05 eV at worst."], "search": "At each count the learned potential PET-MAD began 64 to 96 relaxations, of ordered and random arrangements and of changes to the lowest. Another learned potential also ranked the lowest, with short anneals. DFT relaxed up to 5 of each count, and a lower one may exist.", "reaction": "2 CH4(g) → CHC* + 3.5 H2(g)", "how_to_read": "A further copy's energy is the mean for those added since the row before. Structures have z from the clean slab's highest atom. Distances between copies leave out H. Only the last listed copy vibrates, with everything else still, and it needn't be a typical one.", "clean_face_in_rev-vdW-DF2": {"sides_Å": [[12.5, 0.0], [-3.12, 9.37]], "repeats_of_its_smallest_cell": 6, "work_function_eV": 4.79, "highest_atoms_Å": "Si 7.82 3.70 -2.17; Si 10.94 0.57 -2.17; Si 1.57 3.70 -2.17; Si 4.69 0.57 -2.17; Si 4.69 6.82 -2.17; Si -1.56 6.82 -2.17; Co 5.61 4.66 -2.16; Co 8.74 1.54 -2.16; Co -0.64 4.66 -2.16; Co 2.48 1.54 -2.16; Co 2.48 7.79 -2.16; Co 8.73 7.79 -2.16; Co 4.73 2.49 -0.87; Co 4.74 8.74 -0.87; Co 10.98 2.49 -0.86; Co -1.52 8.74 -0.87; Co 1.61 5.62 -0.87; Co 7.86 5.61 -0.87; Si 6.86 1.55 -0.64; Si 6.86 7.79 -0.64; Si 0.61 1.55 -0.64; Si 0.61 7.80 -0.64; Si 3.73 4.67 -0.64; Si 9.98 4.67 -0.64; Si 6.35 4.07 0.00; Si 9.47 0.95 0.00; Si 0.10 4.08 0.00; Si 3.22 0.95 0.00; Si 3.22 7.20 0.00; Si 9.47 7.20 0.00; Co 8.46 3.07 -0.07; Co 8.46 9.32 -0.07; Co 2.21 3.08 -0.07; Co 2.21 9.33 -0.07; Co 5.34 6.20 -0.07; Co -0.91 6.20 -0.07"}, "layers": [{"copies": 1, "per_nm²": 0.9, "each_further_copy_eV": {"rev-vdW-DF2": 3.26, "r²SCAN+rVV10": 3.51, "optB88-vdW": 3.22, "RPBE": 3.77, "range": "0.55 eV, 16% of their mean size (0.29 eV without RPBE)", "signs": "agree"}, "in_rev-vdW-DF2": {"copies_by_their_bonds": {"C to 1 Co; C to 1 Co and 1 Si": 1}, "bonds_to_the_slab_Å": {"C–Co": "1.96 to 2.01", "C–Si": "1.83"}, "mean_bader_charge_e": -0.98, "work_function_eV": 4.68, "largest_move_of_a_slab_atom_Å": 0.2, "the_last_copy's_wavenumbers_cm-1": "108 286 295 462 485 660 803 1701 3197", "structure_Å": "C 8.84 8.03 1.53; C 8.32 9.08 2.04; H 7.95 9.56 2.94"}}, {"copies": 2, "per_nm²": 1.7, "each_further_copy_eV": {"rev-vdW-DF2": 3.31, "r²SCAN+rVV10": 3.51, "optB88-vdW": 3.45, "RPBE": 4.36, "range": "1.05 eV, 29% of their mean size (0.20 eV without RPBE)", "signs": "agree"}, "mean_of_all_copies_eV": {"rev-vdW-DF2": 3.29, "r²SCAN+rVV10": 3.51, "optB88-vdW": 3.34, "RPBE": 4.06}, "in_rev-vdW-DF2": {"copies_by_their_bonds": {"C to 2 Co and 1 Si; C to 2 Co and 2 Si": 1, "C to 2 Co; C to 2 Co and 2 Si": 1}, "bonds_to_the_slab_Å": {"C–Co": "1.94 to 2.34", "C–Si": "1.84 to 2.41"}, "to_the_nearest_other_copy_Å": "3.15", "mean_bader_charge_e": -1.71, "work_function_eV": 4.72, "largest_move_of_a_slab_atom_Å": 0.43, "the_last_copy_is_bonded": "C to 2 Co; C to 2 Co and 2 Si", "the_last_copy's_wavenumbers_cm-1": "251 349 447 524 593 752 1096 1156 2969", "structure_Å": "C 9.49 5.73 0.60; C 8.61 4.71 1.06; H 8.05 4.83 2.01; C 6.29 2.63 0.59; C 5.36 1.67 1.10; H 4.74 1.91 1.98"}}, {"copies": 3, "per_nm²": 2.6, "each_further_copy_eV": {"rev-vdW-DF2": 3.15, "r²SCAN+rVV10": 3.37, "optB88-vdW": 3.15, "RPBE": 3.67, "range": "0.52 eV, 16% of their mean size (0.22 eV without RPBE)", "signs": "agree"}, "mean_of_all_copies_eV": {"rev-vdW-DF2": 3.24, "r²SCAN+rVV10": 3.46, "optB88-vdW": 3.28, "RPBE": 3.93}, "in_rev-vdW-DF2": {"copies_by_their_bonds": {"C to 1 Co and 1 Si; C to 2 Co and 2 Si": 1, "C to 1 Co and 1 Si; C to 2 Co and 1 Si": 1, "C to 1 Co; C to 1 Co and 1 Si": 1}, "bonds_to_the_slab_Å": {"C–Co": "1.76 to 2.15", "C–Si": "1.83 to 2.35"}, "to_the_nearest_other_copy_Å": "3.25 to 3.60", "mean_bader_charge_e": -1.19, "work_function_eV": 4.66, "largest_move_of_a_slab_atom_Å": 0.22, "the_last_copy_is_bonded": "C to 1 Co; C to 1 Co and 1 Si", "the_last_copy's_wavenumbers_cm-1": "137 301 305 485 493 673 829 1678 3177", "structure_Å": "C 3.79 3.07 0.86; C 5.14 3.12 1.15; H 5.57 2.45 1.91; C -2.46 9.42 0.91; C -1.13 9.34 1.18; H -0.74 8.68 1.97; C 8.80 1.81 1.53; C 8.26 2.87 2.01; H 7.88 3.35 2.91"}}, {"copies": 5, "per_nm²": 4.3, "each_further_copy_eV": {"rev-vdW-DF2": 3.27, "r²SCAN+rVV10": 3.59, "optB88-vdW": 3.11, "RPBE": 3.62, "range": "0.51 eV, 15% of their mean size (0.48 eV without RPBE)", "signs": "agree"}, "mean_of_all_copies_eV": {"rev-vdW-DF2": 3.25, "r²SCAN+rVV10": 3.51, "optB88-vdW": 3.21, "RPBE": 3.8}, "in_rev-vdW-DF2": {"copies_by_their_bonds": {"C to 1 Co; C to 1 Co and 1 Si": 5}, "bonds_to_the_slab_Å": {"C–Co": "1.95 to 2.04", "C–Si": "1.83 to 1.84"}, "to_the_nearest_other_copy_Å": "3.35 to 3.38", "mean_bader_charge_e": -0.96, "work_function_eV": 4.53, "largest_move_of_a_slab_atom_Å": 0.17, "the_last_copy's_wavenumbers_cm-1": "122 294 303 472 492 673 811 1696 3191", "structure_Å": "C 5.69 4.91 1.58; C 5.18 6.00 2.01; H 4.80 6.56 2.86; C 11.99 -1.34 1.55; C 11.50 -0.25 2.00; H 11.15 0.31 2.86; C 2.56 1.79 1.57; C 2.07 2.86 2.05; H 1.72 3.40 2.93; C 2.58 8.06 1.57; C 2.08 9.15 2.01; H 1.70 9.71 2.85; C 8.83 1.77 1.56; C 8.29 2.85 2.01; H 7.88 3.37 2.87"}}, {"copies": 6, "per_nm²": 5.1, "each_further_copy_eV": {"rev-vdW-DF2": 3.24, "r²SCAN+rVV10": 3.49, "optB88-vdW": 3.19, "RPBE": 3.85, "range": "0.66 eV, 19% of their mean size (0.30 eV without RPBE)", "signs": "agree"}, "mean_of_all_copies_eV": {"rev-vdW-DF2": 3.25, "r²SCAN+rVV10": 3.51, "optB88-vdW": 3.2, "RPBE": 3.81}, "in_rev-vdW-DF2": {"copies_by_their_bonds": {"C to 1 Co; C to 1 Co and 1 Si": 6}, "bonds_to_the_slab_Å": {"C–Co": "1.96 to 2.03", "C–Si": "1.84"}, "to_the_nearest_other_copy_Å": "3.35", "mean_bader_charge_e": -0.96, "work_function_eV": 4.52, "largest_move_of_a_slab_atom_Å": 0.13, "the_last_copy's_wavenumbers_cm-1": "122 285 303 460 490 661 804 1707 3198", "structure_Å": "C -0.54 4.92 1.57; C -1.03 6.01 2.01; H -1.40 6.58 2.85; C 5.71 4.92 1.57; C 5.21 6.01 2.01; H 4.84 6.57 2.85; C 11.95 -1.34 1.57; C 11.45 -0.25 2.01; H 11.07 0.31 2.86; C 2.58 1.79 1.57; C 2.08 2.88 2.01; H 1.70 3.44 2.86; C 2.58 8.03 1.57; C 2.07 9.12 2.01; H 1.70 9.68 2.86; C 8.83 1.79 1.57; C 8.33 2.88 2.01; H 7.95 3.44 2.86"}}, {"copies": 7, "per_nm²": 6.0, "mean_of_all_copies_eV": {"rev-vdW-DF2": 3.3, "r²SCAN+rVV10": 3.56, "optB88-vdW": 3.26, "RPBE": 3.93}, "in_rev-vdW-DF2": {"copies_by_their_bonds": {"C to 1 Co; C to 1 Co and 1 Si": 6, "C to 1 Co and 2 Si; C to 2 Co": 1}, "bonds_to_the_slab_Å": {"C–Co": "1.96 to 2.10", "C–Si": "1.82 to 1.90"}, "to_the_nearest_other_copy_Å": "2.64 to 3.27", "mean_bader_charge_e": -1.05, "work_function_eV": 4.35, "largest_move_of_a_slab_atom_Å": 0.81, "the_last_copy_is_bonded": "C to 1 Co; C to 1 Co and 1 Si", "the_last_copy's_wavenumbers_cm-1": "128 280 286 440 526 682 827 1721 3199", "structure_Å": "C -0.56 4.91 1.58; C -1.04 6.01 2.00; H -1.41 6.60 2.83; C 5.61 4.80 1.54; C 5.03 5.75 2.14; H 4.60 6.20 3.03; C 6.21 8.95 0.45; C 5.23 8.14 1.04; H 4.68 8.42 1.95; C 12.18 -1.26 1.58; C 11.91 -0.12 2.07; H 11.82 0.50 2.96; C 2.51 1.76 1.56; C 2.00 2.84 2.01; H 1.59 3.38 2.85; C 2.37 7.97 1.58; C 1.89 9.08 2.01; H 1.48 9.62 2.85; C 9.10 2.33 1.92; C 8.40 3.39 2.06; H 7.96 4.11 2.74"}}, {"copies": 8, "per_nm²": 6.8, "mean_of_all_copies_eV": {"rev-vdW-DF2": 3.36, "r²SCAN+rVV10": 3.62, "optB88-vdW": 3.31, "RPBE": 4.03}, "in_rev-vdW-DF2": {"copies_by_their_bonds": {"C to 1 Co; C to 1 Co and 1 Si": 6, "C to 1 Co and 1 Si; C to 2 Co and 1 Si": 1, "C to 1 Co and 2 Si; C to 2 Co": 1}, "bonds_to_the_slab_Å": {"C–Co": "1.90 to 2.16", "C–Si": "1.82 to 1.90"}, "to_the_nearest_other_copy_Å": "2.63 to 3.25", "mean_bader_charge_e": -1.13, "work_function_eV": 4.25, "largest_move_of_a_slab_atom_Å": 0.87, "the_last_copy_is_bonded": "C to 1 Co and 2 Si; C to 2 Co", "the_last_copy's_wavenumbers_cm-1": "331 423 435 555 715 840 1097 1230 3025", "structure_Å": "C 12.01 1.86 0.54; C 11.62 3.08 1.05; H 10.86 3.19 1.84; C 8.92 8.34 1.90; C 8.11 9.26 2.20; H 7.57 9.84 2.93; C 2.64 1.85 1.56; C 2.18 2.93 2.07; H 1.90 3.43 2.99; C 5.47 4.85 1.59; C 4.99 5.96 2.02; H 4.57 6.50 2.85; C 8.62 1.65 1.55; C 8.07 2.62 2.14; H 7.65 3.08 3.03; C 2.56 8.07 1.57; C 2.09 9.18 2.00; H 1.73 9.76 2.84; C 0.05 5.73 1.94; C -0.51 6.86 2.08; H -0.74 7.69 2.75; C 9.37 5.74 0.46; C 8.33 5.01 1.05; H 7.79 5.32 1.95"}}, {"copies": 9, "per_nm²": 7.7, "mean_of_all_copies_eV": {"rev-vdW-DF2": 3.48, "r²SCAN+rVV10": 3.74, "optB88-vdW": 3.44, "RPBE": 4.18}, "in_rev-vdW-DF2": {"copies_by_their_bonds": {"C to 1 Co; C to 1 Co and 1 Si": 6, "C to 1 Co and 1 Si; C to 2 Co and 1 Si": 1, "C to 1 Co and 2 Si; C to 2 Co": 1, "C to 2 Co; C to 2 Co and 2 Si": 1}, "bonds_to_the_slab_Å": {"C–Co": "1.90 to 2.15", "C–Si": "1.81 to 1.89"}, "to_the_nearest_other_copy_Å": "2.58 to 3.21", "mean_bader_charge_e": -1.18, "work_function_eV": 4.06, "largest_move_of_a_slab_atom_Å": 0.89, "the_last_copy_is_bonded": "C to 2 Co; C to 2 Co and 2 Si", "the_last_copy's_wavenumbers_cm-1": "329 422 457 562 645 818 1077 1244 3034", "structure_Å": "C 12.07 1.87 0.55; C 11.67 3.09 1.06; H 10.94 3.18 1.88; C 9.12 8.50 2.02; C 8.38 9.44 2.41; H 7.92 10.07 3.15; C 2.66 1.88 1.58; C 2.21 2.97 2.08; H 1.94 3.47 3.00; C 5.39 4.72 1.56; C 4.81 5.68 2.14; H 4.33 6.14 2.99; C 8.55 1.84 1.74; C 7.98 2.86 2.22; H 7.55 3.39 3.05; C 2.40 8.03 1.60; C 1.99 9.17 2.01; H 1.65 9.76 2.85; C 0.03 5.75 1.95; C -0.55 6.88 2.10; H -0.76 7.69 2.78; C 9.31 5.87 0.46; C 8.26 5.14 1.04; H 7.69 5.46 1.92; C 6.36 8.66 0.50; C 5.26 8.03 1.11; H 4.75 8.37 2.02"}}, {"copies": 11, "per_nm²": 9.4, "mean_of_all_copies_eV": {"rev-vdW-DF2": 3.69, "r²SCAN+rVV10": 3.99, "optB88-vdW": 3.65, "RPBE": 4.41}, "in_rev-vdW-DF2": {"copies_by_their_bonds": {"C to 1 Co and 1 Si; C to 2 Co and 1 Si": 5, "C to 1 Co": 2, "C to 1 Co and 1 Si": 2, "C to 1 Co; C to 1 Co and 1 Si": 1, "C to 1 Co and 1 Si; C to 1 Si": 1}, "bonds_to_the_slab_Å": {"C–Co": "1.80 to 2.17", "C–Si": "1.82 to 2.04"}, "to_the_nearest_other_copy_Å": "2.41 to 3.13", "mean_bader_charge_e": -1.13, "work_function_eV": 3.83, "largest_move_of_a_slab_atom_Å": 1.33, "the_last_copy_is_bonded": "C to 1 Co and 1 Si; C to 1 Si", "the_last_copy's_wavenumbers_cm-1": "151 271 364 398 499 578 714 1721 3250", "structure_Å": "C 7.06 5.71 0.94; C 8.42 6.09 1.12; H 9.02 5.39 1.72; C 4.08 3.57 0.52; C 5.20 3.05 1.13; H 5.07 2.24 1.86; C 10.35 3.73 0.44; C 11.44 3.16 1.08; H 11.32 2.38 1.84; C 3.90 9.62 0.61; C 5.16 9.39 1.08; H 5.43 8.68 1.87; C 11.33 0.04 1.79; C 11.09 0.13 3.00; H 10.88 0.20 4.05; C 3.86 0.25 1.64; C 4.90 -0.25 2.15; H 5.48 -0.63 2.98; C -1.31 7.16 1.75; C -1.80 7.65 2.78; H -2.21 8.12 3.65; C 5.01 6.55 1.91; C 4.81 6.57 3.12; H 4.60 6.59 4.17; C 1.94 2.87 1.88; C 1.64 2.89 3.08; H 1.37 2.87 4.12; C 0.77 5.77 1.00; C 2.12 6.07 1.18; H 2.73 5.38 1.78; C 8.39 2.88 1.84; C 7.76 3.21 2.90; H 7.52 3.17 3.96"}}, {"copies": 12, "per_nm²": 10.2, "mean_of_all_copies_eV": {"rev-vdW-DF2": 3.75, "r²SCAN+rVV10": 4.04, "optB88-vdW": 3.73, "RPBE": 4.47}, "in_rev-vdW-DF2": {"copies_by_their_bonds": {"C to 1 Co and 1 Si; C to 2 Co and 1 Si": 4, "C to 1 Co": 2, "C to 1 Co; C to 1 Co and 1 Si": 2, "C to 1 Si": 1, "C to 1 Co; C to 2 Co and 2 Si": 1, "C to 2 Co and 1 Si; C to 2 Co and 2 Si": 1, "C to 1 Co and 1 Si": 1}, "bonds_to_the_slab_Å": {"C–Co": "1.79 to 2.20", "C–Si": "1.80 to 2.41"}, "to_the_nearest_other_copy_Å": "2.46 to 2.93", "mean_bader_charge_e": -1.03, "work_function_eV": 4.0, "largest_move_of_a_slab_atom_Å": 1.67, "the_last_copy_is_bonded": "C to 1 Co and 1 Si", "the_last_copy's_wavenumbers_cm-1": "119 158 326 367 381 544 613 1922 3353", "structure_Å": "C 7.19 6.57 0.65; C 8.27 5.96 1.25; H 8.08 5.09 1.90; C 10.13 3.53 0.57; C 11.36 3.25 1.10; H 11.56 2.56 1.92; C 1.77 3.22 1.88; C 1.60 3.21 3.10; H 1.40 3.22 4.15; C -2.28 6.64 3.31; C -2.13 6.58 4.52; H -2.01 6.54 5.59; C 3.85 9.47 0.51; C 5.10 9.24 1.03; H 5.33 8.55 1.85; C 4.03 6.56 1.53; C 5.02 5.97 2.04; H 5.55 5.58 2.90; C 8.05 2.89 1.91; C 7.85 2.83 3.12; H 7.66 2.75 4.17; C 3.81 0.41 1.62; C 4.80 -0.17 2.15; H 5.37 -0.54 2.99; C 1.19 6.35 0.82; C 0.26 6.28 1.74; H 0.15 6.29 2.82; C 3.88 3.27 0.61; C 5.12 3.06 1.11; H 5.40 2.39 1.93; C 0.50 -1.04 0.80; C 0.94 0.24 0.94; H 1.23 0.83 1.82; C 7.77 9.75 1.77; C 7.58 9.87 2.98; H 7.35 9.99 4.02"}}], "denser_layers": "With 13 copies PET-MAD's relaxations left no such layer: two copies came within bonding distance (32 starts). DFT didn't try that count. So the last row is where the search ended, and a real layer may saturate before or after it.", "whether_the_methods_agree_on_further_copies": {"margin_eV": 0.05, "on_each_member's_sign": {"agree": 5, "disagree": 0}, "on_each_pair's_order": {"agree": 2, "disagree": 4, "too_close_to_tell": 4}}, "doubts": ["Some of these results are doubtful; see the notes after them."], "notes_on_the_results": {"doubts": ["With 7, 8, 9, 11, 12 in the cell, atoms of the slab move by up to 1.7 Å, which the listed structures don't show. So those energies include a lifting of atoms or a rebuilding of the face, which wasn't searched for itself. They can lie several eV a cell above the lowest, so no further copy's energy is listed between such a row and the next."]}, "run_times": ["a search for a fragment's layers with the learned potential PET-MAD (150 atoms): 3,773 s on 16 vCPUs (AMD EPYC).", "anneals by molecular dynamics, and relaxations with a learned potential, and not DFT, 10 runs (99 to 132 atoms): 84 to 137 s each on one shared H100.", "relaxations with a learned potential, and not DFT, 10 runs (99 to 132 atoms): 1 to 3 s each on one shared H100.", "rev-vdW-DF2 relaxation of a slab in our DFT code, 43 runs (96 to 132 atoms): 26 to 229 s each on 16 vCPUs (AMD EPYC).", "rev-vdW-DF2 single point on a slab in our DFT code, with a search for lower electronic states, 12 runs (96 to 132 atoms): 18 to 743 s each on 16 vCPUs (AMD EPYC).", "r²SCAN+rVV10 single point on a slab in our DFT code, with a search for lower electronic states, 11 runs (96 to 132 atoms): 173 to 256 s each on 16 vCPUs (AMD EPYC, Intel Xeon).", "optB88-vdW single point on a slab in our DFT code, with a search for lower electronic states, 11 runs (96 to 132 atoms): 42 to 83 s each on 16 vCPUs (AMD EPYC).", "RPBE single point on a slab in our DFT code, with a search for lower electronic states, 11 runs (96 to 132 atoms): 36 to 67 s each on 16 vCPUs (AMD EPYC).", "rev-vdW-DF2 force constants of an adsorbate by finite differences in our DFT code, 10 runs (99 to 132 atoms): 354 to 561 s each on 16 vCPUs (AMD EPYC)."]}